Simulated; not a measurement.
{"series": "I on S in wurtzite CdS", "what_changes": "the dopant's concentration, and with it the shape of its ordered array", "about": "These values are gathered from the members' own records, and the series may have further members that aren't given here. A pair of members is compared in the methods that have both. The methods disagree on it if two put it in opposite orders, each by more than any stated margin, and it's otherwise too close to tell if one is within that margin. Signs are counted likewise. A percentage is null where the mean size is within the margin. Agreement between methods doesn't show that they're right.", "quantities": [{"quantity": "free electrons for each dopant, with holes negative", "methods_and_checks": ["Plane-wave PAW calculations in VASP 6.6.1 (our patched build) of ordered supercells with the undoped lattice, on r²SCAN's structures (with rVV10 in a layered host), with no spin–orbit coupling. Our own script unfolds their bands onto the host's."], "members": [{"member": "1.39% of the S sites (2.8×10²⁰ cm⁻³)", "r²SCAN": 1.0, "TASK": 1.0, "LAK": 1.0}, {"member": "2.78% of the S sites (5.5×10²⁰ cm⁻³)", "HSE06": 1.0, "r²SCAN": 1.0, "TASK": 1.0, "LAK": 1.0}, {"member": "6.25% of the S sites (1.2×10²¹ cm⁻³)", "HSE06": 1.0, "r²SCAN": 1.0, "TASK": 1.0, "LAK": 1.0}], "agreement": {"margin": 0.15, "all methods": {"on_each_member's_sign": {"agree": 3, "disagree": 0}, "on_each_pair's_order": {"agree": 0, "disagree": 0, "too_close_to_tell": 3}}, "TASK against r²SCAN": {"on_each_member's_sign": {"agree": 3, "disagree": 0}, "on_each_pair's_order": {"agree": 0, "disagree": 0, "too_close_to_tell": 3}, "mean_difference": 0.0, "mean_absolute_difference_as_percent_of_the_mean_size": 0.0, "mean_absolute_difference_in_changes_between_members_as_percent_of_their_mean_size": null}, "LAK against r²SCAN": {"on_each_member's_sign": {"agree": 3, "disagree": 0}, "on_each_pair's_order": {"agree": 0, "disagree": 0, "too_close_to_tell": 3}, "mean_difference": 0.0, "mean_absolute_difference_as_percent_of_the_mean_size": 0.0, "mean_absolute_difference_in_changes_between_members_as_percent_of_their_mean_size": null}, "HSE06 against r²SCAN": {"on_each_member's_sign": {"agree": 2, "disagree": 0}, "on_each_pair's_order": {"agree": 0, "disagree": 0, "too_close_to_tell": 1}, "mean_difference": 0.0, "mean_absolute_difference_as_percent_of_the_mean_size": 0.0, "mean_absolute_difference_in_changes_between_members_as_percent_of_their_mean_size": null}}}, {"quantity": "the change in the gap between the host's band edges, at the undoped lattice, in eV", "methods_and_checks": ["Plane-wave PAW calculations in VASP 6.6.1 (our patched build) of ordered supercells with the undoped lattice, on r²SCAN's structures (with rVV10 in a layered host), with no spin–orbit coupling. Our own script unfolds their bands onto the host's. None of these functionals has the carriers' dynamical screening, which narrows a real doped crystal's gap, and only the hybrid has part of their exchange. The gap's narrowing by carriers missed our check: for Si in β-Ga₂O₃ and Zn in GaAs, HSE06 gave only about 12% of that inferred from measurements, and the meta-GGAs about 5%. For 11 isovalent dopants in tetrahedral hosts and In₂O₃, HSE06's change of gap, with the lattice free, always had the measured sign, and a median error of 0.02 eV, or 18% (15 to 34% in the meta-GGAs). It missed our check on the differences between one host's dopants. The array's shape matters. For 147 dopants in two shapes of cell, scaled to one concentration, r²SCAN's change of gap differed by a median of 0.012 eV (28% of it), and for one in ten by over 0.04 eV, or more than its own size. The edges are the host's own, at Γ and at Γ, and each is the mean of any states that the dopant splits, at one k-point of the cell. Its own states, a split-off one or another valley may lie further into the gap."], "members": [{"member": "1.39% of the S sites (2.8×10²⁰ cm⁻³)", "r²SCAN": -0.001, "TASK": -0.024, "LAK": 0.006}, {"member": "2.78% of the S sites (5.5×10²⁰ cm⁻³)", "HSE06": -0.055, "r²SCAN": -0.002, "TASK": -0.043, "LAK": 0.011}, {"member": "6.25% of the S sites (1.2×10²¹ cm⁻³)", "HSE06": -0.144, "r²SCAN": -0.036, "TASK": -0.136, "LAK": -0.009}], "agreement": {"margin": 0.01, "all methods": {"on_each_member's_sign": {"agree": 0, "disagree": 1, "too_close_to_tell": 2}, "on_each_pair's_order": {"agree": 2, "disagree": 0, "too_close_to_tell": 1}}, "TASK against r²SCAN": {"on_each_member's_sign": {"agree": 1, "disagree": 0, "too_close_to_tell": 2}, "on_each_pair's_order": {"agree": 2, "disagree": 0, "too_close_to_tell": 1}, "mean_difference": -0.0547, "mean_absolute_difference_as_percent_of_the_mean_size": 420.5, "mean_absolute_difference_in_changes_between_members_as_percent_of_their_mean_size": 220.0}, "LAK against r²SCAN": {"on_each_member's_sign": {"agree": 0, "disagree": 0, "too_close_to_tell": 3}, "on_each_pair's_order": {"agree": 2, "disagree": 0, "too_close_to_tell": 1}, "mean_difference": 0.0157, "mean_absolute_difference_as_percent_of_the_mean_size": 120.5, "mean_absolute_difference_in_changes_between_members_as_percent_of_their_mean_size": 57.1}, "HSE06 against r²SCAN": {"on_each_member's_sign": {"agree": 1, "disagree": 0, "too_close_to_tell": 1}, "on_each_pair's_order": {"agree": 1, "disagree": 0}, "mean_difference": -0.0805, "mean_absolute_difference_as_percent_of_the_mean_size": 423.7, "mean_absolute_difference_in_changes_between_members_as_percent_of_their_mean_size": 161.8}}}, {"quantity": "the change in the gap once the lattice is free, in eV", "methods_and_checks": ["Plane-wave PAW calculations in VASP 6.6.1 (our patched build) of ordered supercells with the undoped lattice, on r²SCAN's structures (with rVV10 in a layered host), with no spin–orbit coupling. Our own script unfolds their bands onto the host's. None of these functionals has the carriers' dynamical screening, which narrows a real doped crystal's gap, and only the hybrid has part of their exchange. The gap's narrowing by carriers missed our check: for Si in β-Ga₂O₃ and Zn in GaAs, HSE06 gave only about 12% of that inferred from measurements, and the meta-GGAs about 5%. For 11 isovalent dopants in tetrahedral hosts and In₂O₃, HSE06's change of gap, with the lattice free, always had the measured sign, and a median error of 0.02 eV, or 18% (15 to 34% in the meta-GGAs). It missed our check on the differences between one host's dopants. The array's shape matters. For 147 dopants in two shapes of cell, scaled to one concentration, r²SCAN's change of gap differed by a median of 0.012 eV (28% of it), and for one in ten by over 0.04 eV, or more than its own size. The edges are the host's own, at Γ and at Γ, and each is the mean of any states that the dopant splits, at one k-point of the cell. Its own states, a split-off one or another valley may lie further into the gap. To that is added the undoped host's change of gap, in r²SCAN, under the strain that would free the doped cell."], "members": [{"member": "1.39% of the S sites (2.8×10²⁰ cm⁻³)", "r²SCAN": -0.022, "TASK": -0.045, "LAK": -0.015}, {"member": "2.78% of the S sites (5.5×10²⁰ cm⁻³)", "HSE06": -0.097, "r²SCAN": -0.043, "TASK": -0.085, "LAK": -0.03}, {"member": "6.25% of the S sites (1.2×10²¹ cm⁻³)", "HSE06": -0.239, "r²SCAN": -0.13, "TASK": -0.23, "LAK": -0.103}], "agreement": {"margin": 0.01, "all methods": {"on_each_member's_sign": {"agree": 3, "disagree": 0}, "on_each_pair's_order": {"agree": 3, "disagree": 0}}, "TASK against r²SCAN": {"on_each_member's_sign": {"agree": 3, "disagree": 0}, "on_each_pair's_order": {"agree": 3, "disagree": 0}, "mean_difference": -0.055, "mean_absolute_difference_as_percent_of_the_mean_size": 84.6, "mean_absolute_difference_in_changes_between_members_as_percent_of_their_mean_size": 71.3}, "LAK against r²SCAN": {"on_each_member's_sign": {"agree": 3, "disagree": 0}, "on_each_pair's_order": {"agree": 3, "disagree": 0}, "mean_difference": 0.0157, "mean_absolute_difference_as_percent_of_the_mean_size": 24.1, "mean_absolute_difference_in_changes_between_members_as_percent_of_their_mean_size": 18.5}, "HSE06 against r²SCAN": {"on_each_member's_sign": {"agree": 2, "disagree": 0}, "on_each_pair's_order": {"agree": 1, "disagree": 0}, "mean_difference": -0.0815, "mean_absolute_difference_as_percent_of_the_mean_size": 94.2, "mean_absolute_difference_in_changes_between_members_as_percent_of_their_mean_size": 63.2}}}, {"quantity": "the Fermi level's depth into the conduction band, in eV", "methods_and_checks": ["Plane-wave PAW calculations in VASP 6.6.1 (our patched build) of ordered supercells with the undoped lattice, on r²SCAN's structures (with rVV10 in a layered host), with no spin–orbit coupling. Our own script unfolds their bands onto the host's. The rise of the absorption edge, or of the Fermi level over the valence edge, missed our check: for 10 donors in oxides and GaN, HSE06's was always above the measured one, by a median of 0.24 eV, or 82%, and the meta-GGAs' by 0.23 to 0.29 eV. It had the right order in 39 of the 41 pairs of one lab's samples that differ by over 0.05 eV. Between two shapes of cell, for 120 donors and acceptors in r²SCAN, the dopant's effect on the Fermi level differed by a median of 0.006 eV (2% of its depth), and for one in ten by over 0.04 eV (9%). Its effect on the mass differed by under 4% of the mass for nine in ten."], "members": [{"member": "1.39% of the S sites (2.8×10²⁰ cm⁻³)", "r²SCAN": 0.676, "TASK": 0.57, "LAK": 0.622}, {"member": "2.78% of the S sites (5.5×10²⁰ cm⁻³)", "HSE06": 0.966, "r²SCAN": 0.943, "TASK": 0.822, "LAK": 0.881}, {"member": "6.25% of the S sites (1.2×10²¹ cm⁻³)", "HSE06": 1.382, "r²SCAN": 1.318, "TASK": 1.176, "LAK": 1.249}], "agreement": {"margin": 0.03, "all methods": {"on_each_member's_sign": {"agree": 3, "disagree": 0}, "on_each_pair's_order": {"agree": 3, "disagree": 0}}, "TASK against r²SCAN": {"on_each_member's_sign": {"agree": 3, "disagree": 0}, "on_each_pair's_order": {"agree": 3, "disagree": 0}, "mean_difference": -0.123, "mean_absolute_difference_as_percent_of_the_mean_size": 12.6, "mean_absolute_difference_in_changes_between_members_as_percent_of_their_mean_size": 5.6}, "LAK against r²SCAN": {"on_each_member's_sign": {"agree": 3, "disagree": 0}, "on_each_pair's_order": {"agree": 3, "disagree": 0}, "mean_difference": -0.0617, "mean_absolute_difference_as_percent_of_the_mean_size": 6.3, "mean_absolute_difference_in_changes_between_members_as_percent_of_their_mean_size": 2.3}, "HSE06 against r²SCAN": {"on_each_member's_sign": {"agree": 2, "disagree": 0}, "on_each_pair's_order": {"agree": 1, "disagree": 0}, "mean_difference": 0.0435, "mean_absolute_difference_as_percent_of_the_mean_size": 3.8, "mean_absolute_difference_in_changes_between_members_as_percent_of_their_mean_size": 10.9}}}, {"quantity": "the electrons' optical mass, in free electron masses", "methods_and_checks": ["Plane-wave PAW calculations in VASP 6.6.1 (our patched build) of ordered supercells with the undoped lattice, on r²SCAN's structures (with rVV10 in a layered host), with no spin–orbit coupling. Our own script unfolds their bands onto the host's. The masses missed our check against measured plasma energies: for 10 pairs of host and dopant, HSE06's median error was 32%, and the meta-GGAs' 19 to 34%. In HSE06, Mo in In₂O₃ got no mass, and counts as a miss. P in Ge was within 1%, Sn in In₂O₃ about 10% too light, C in GaAs 45% too heavy, and Nb in SrTiO₃ 65% too light. Two labs' masses for Al in ZnO themselves differ by a factor of 1.8. Between two shapes of cell, for 120 donors and acceptors in r²SCAN, the dopant's effect on the Fermi level differed by a median of 0.006 eV (2% of its depth), and for one in ten by over 0.04 eV (9%). Its effect on the mass differed by under 4% of the mass for nine in ten."], "members": [{"member": "1.39% of the S sites (2.8×10²⁰ cm⁻³)", "r²SCAN": 0.305, "TASK": 0.331, "LAK": 0.317}, {"member": "2.78% of the S sites (5.5×10²⁰ cm⁻³)", "HSE06": 0.355, "r²SCAN": 0.376, "TASK": 0.396, "LAK": 0.384}, {"member": "6.25% of the S sites (1.2×10²¹ cm⁻³)", "HSE06": 0.477, "r²SCAN": 0.516, "TASK": 0.531, "LAK": 0.521}], "agreement": {"margin": 0.04, "all methods": {"on_each_member's_sign": {"agree": 3, "disagree": 0}, "on_each_pair's_order": {"agree": 3, "disagree": 0}}, "TASK against r²SCAN": {"on_each_member's_sign": {"agree": 3, "disagree": 0}, "on_each_pair's_order": {"agree": 3, "disagree": 0}, "mean_difference": 0.0203, "mean_absolute_difference_as_percent_of_the_mean_size": 5.1, "mean_absolute_difference_in_changes_between_members_as_percent_of_their_mean_size": 5.2}, "LAK against r²SCAN": {"on_each_member's_sign": {"agree": 3, "disagree": 0}, "on_each_pair's_order": {"agree": 3, "disagree": 0}, "mean_difference": 0.00833, "mean_absolute_difference_as_percent_of_the_mean_size": 2.1, "mean_absolute_difference_in_changes_between_members_as_percent_of_their_mean_size": 3.3}, "HSE06 against r²SCAN": {"on_each_member's_sign": {"agree": 2, "disagree": 0}, "on_each_pair's_order": {"agree": 1, "disagree": 0}, "mean_difference": -0.03, "mean_absolute_difference_as_percent_of_the_mean_size": 6.7, "mean_absolute_difference_in_changes_between_members_as_percent_of_their_mean_size": 12.9}}}, {"quantity": "the electrons' optical mass over that of the undoped host's rigid bands with as many, less one, in %", "methods_and_checks": ["Plane-wave PAW calculations in VASP 6.6.1 (our patched build) of ordered supercells with the undoped lattice, on r²SCAN's structures (with rVV10 in a layered host), with no spin–orbit coupling. Our own script unfolds their bands onto the host's. Between two shapes of cell, for 120 donors and acceptors in r²SCAN, the dopant's effect on the Fermi level differed by a median of 0.006 eV (2% of its depth), and for one in ten by over 0.04 eV (9%). Its effect on the mass differed by under 4% of the mass for nine in ten."], "members": [{"member": "1.39% of the S sites (2.8×10²⁰ cm⁻³)", "r²SCAN": 0.0, "TASK": 0.0, "LAK": 0.0}, {"member": "2.78% of the S sites (5.5×10²⁰ cm⁻³)", "HSE06": -1.0, "r²SCAN": 0.0, "TASK": 0.0, "LAK": 1.0}, {"member": "6.25% of the S sites (1.2×10²¹ cm⁻³)", "HSE06": -1.0, "r²SCAN": 2.0, "TASK": 0.0, "LAK": 3.0}], "agreement": {"margin": 8.0, "all methods": {"on_each_member's_sign": {"agree": 0, "disagree": 0, "too_close_to_tell": 3}, "on_each_pair's_order": {"agree": 0, "disagree": 0, "too_close_to_tell": 3}}, "TASK against r²SCAN": {"on_each_member's_sign": {"agree": 0, "disagree": 0, "too_close_to_tell": 3}, "on_each_pair's_order": {"agree": 0, "disagree": 0, "too_close_to_tell": 3}, "mean_difference": -0.667, "mean_absolute_difference_as_percent_of_the_mean_size": null, "mean_absolute_difference_in_changes_between_members_as_percent_of_their_mean_size": null}, "LAK against r²SCAN": {"on_each_member's_sign": {"agree": 0, "disagree": 0, "too_close_to_tell": 3}, "on_each_pair's_order": {"agree": 0, "disagree": 0, "too_close_to_tell": 3}, "mean_difference": 0.667, "mean_absolute_difference_as_percent_of_the_mean_size": null, "mean_absolute_difference_in_changes_between_members_as_percent_of_their_mean_size": null}, "HSE06 against r²SCAN": {"on_each_member's_sign": {"agree": 0, "disagree": 0, "too_close_to_tell": 2}, "on_each_pair's_order": {"agree": 0, "disagree": 0, "too_close_to_tell": 1}, "mean_difference": -2.0, "mean_absolute_difference_as_percent_of_the_mean_size": null, "mean_absolute_difference_in_changes_between_members_as_percent_of_their_mean_size": null}}}, {"quantity": "the rise of the vertical absorption edge with electrons, at the undoped lattice, in eV", "methods_and_checks": ["Plane-wave PAW calculations in VASP 6.6.1 (our patched build) of ordered supercells with the undoped lattice, on r²SCAN's structures (with rVV10 in a layered host), with no spin–orbit coupling. Our own script unfolds their bands onto the host's. None of these functionals has the carriers' dynamical screening, which narrows a real doped crystal's gap, and only the hybrid has part of their exchange. The rise of the absorption edge, or of the Fermi level over the valence edge, missed our check: for 10 donors in oxides and GaN, HSE06's was always above the measured one, by a median of 0.24 eV, or 82%, and the meta-GGAs' by 0.23 to 0.29 eV. It had the right order in 39 of the 41 pairs of one lab's samples that differ by over 0.05 eV."], "members": [{"member": "1.39% of the S sites (2.8×10²⁰ cm⁻³)", "r²SCAN": 0.764, "TASK": 0.635, "LAK": 0.714}, {"member": "2.78% of the S sites (5.5×10²⁰ cm⁻³)", "HSE06": 1.059, "r²SCAN": 1.081, "TASK": 0.92, "LAK": 1.028}, {"member": "6.25% of the S sites (1.2×10²¹ cm⁻³)", "HSE06": 1.491, "r²SCAN": 1.511, "TASK": 1.148, "LAK": 1.472}], "agreement": {"margin": 0.03, "all methods": {"on_each_member's_sign": {"agree": 3, "disagree": 0}, "on_each_pair's_order": {"agree": 3, "disagree": 0}}, "TASK against r²SCAN": {"on_each_member's_sign": {"agree": 3, "disagree": 0}, "on_each_pair's_order": {"agree": 3, "disagree": 0}, "mean_difference": -0.218, "mean_absolute_difference_as_percent_of_the_mean_size": 19.5, "mean_absolute_difference_in_changes_between_members_as_percent_of_their_mean_size": 31.3}, "LAK against r²SCAN": {"on_each_member's_sign": {"agree": 3, "disagree": 0}, "on_each_pair's_order": {"agree": 3, "disagree": 0}, "mean_difference": -0.0473, "mean_absolute_difference_as_percent_of_the_mean_size": 4.2, "mean_absolute_difference_in_changes_between_members_as_percent_of_their_mean_size": 1.9}, "HSE06 against r²SCAN": {"on_each_member's_sign": {"agree": 2, "disagree": 0}, "on_each_pair's_order": {"agree": 1, "disagree": 0}, "mean_difference": -0.021, "mean_absolute_difference_as_percent_of_the_mean_size": 1.6, "mean_absolute_difference_in_changes_between_members_as_percent_of_their_mean_size": 0.5}}}, {"quantity": "the lattice's mean linear strain over the dopants' density, in Å³", "methods_and_checks": ["r²SCAN in VASP 6.6.1 (our patched build): the stress of an ordered supercell, relaxed at the undoped lattice, over the host's stiffness. Against measured lattices, for 17 dopants in Si, Ge, diamond, GaAs, GaSb and two oxides, the median error in the strain over the dopants' density was 0.25 Å³, or 9%, with every sign right, which passed our check. In those oxides, Nb's in SrTiO₃ was 1% too large, and Sn's in In₂O₃ 37% too small. It has no layered host."], "members": [{"member": "1.39% of the S sites (2.8×10²⁰ cm⁻³)", "r²SCAN": 9.24}, {"member": "2.78% of the S sites (5.5×10²⁰ cm⁻³)", "r²SCAN": 9.24}, {"member": "6.25% of the S sites (1.2×10²¹ cm⁻³)", "r²SCAN": 9.12}]}]}